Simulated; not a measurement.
{"formula": "Na2CaP2S6·8H2O", "space_group": "C2/c", "property": "orbital make-up of the electronic states", "method": {"name": "r²SCAN+rVV10, with Löwdin's projections of the states", "program": "our DFT code", "known_error": "In our tests on 61 crystals, our DFT code and VASP agreed within 0.05 eV on a centre and 1 point on a share nine times in ten, but another choice of orbitals often changes a share by 10 to 60% of itself, and typically moves a centre by 0.1 eV, or by 0.3 for an early metal's d and 0.7 for a metal's p."}, "notes": ["Our DFT code projects the states on free atoms' orbitals, made orthogonal by Löwdin's method, and our own script averages over energy, so counts and shares are approximate.", "A shell's centre is the mean energy of the middle 80% of its filled states, over all its element's atoms, and its marks are the means around their 10% and 90% points. Its count includes its share of the bonds, so a formally empty shell has one too.", "What a shell has below the lowest energy that is counted, as in the 2s bands of N, O and F, is left out, so its count can be short.", "Energies are from the valence-band top, and states are counted down to −12 eV. A shell may have gaps between its marks, so its centre is a mean and needn't be a level. Weight in a distant band can pull a mark far out, and the centre too.", "The shares of the highest filled and the lowest empty state are means over any states that are degenerate with them. Those within 0.3 eV can differ, since a flatter band nearby can outweigh that state.", "The empty d shell of Ca is projected on for the shares, and not for the counts.", "The d shell of Ca is wide enough to take in part of the neighbours' states, so its weight in the filled states can be too high.", "The remaining notes are on the crystal's structure and ground state.", "The gap in r²SCAN+rVV10 is typically 20 to 30% too narrow, by our tests."], "caution": "Some of these results are doubtful; see the notes after them.", "structure": {"cell": {"a": 14.459, "b": 9.22, "c": 14.057, "beta": 115.59}, "sites": [["Na", "4c", 0.25, 0.25, 0], ["Na", "4e", 0, 0.1712, 0.25], ["Ca", "4e", 0, 0.7468, 0.25], ["H", "8f", 0.0384, 0.3098, 0.9726], ["H", "8f", 0.0535, 0.0218, 0.9197], ["H", "8f", 0.065, 0.0359, 0.6279], ["H", "8f", 0.0838, 0.4404, 0.9403], ["H", "8f", 0.145, 0.5026, 0.7994], ["H", "8f", 0.1375, 0.4378, 0.6971], ["H", "8f", 0.199, 0.0685, 0.8273], ["H", "8f", 0.2173, 0.215, 0.7826], ["P", "8f", 0.1999, 0.2368, 0.5426], ["O", "8f", 0.0074, 0.0422, 0.6469], ["O", "8f", 0.0818, 0.3335, 0.937], ["O", "8f", 0.0952, 0.4597, 0.7338], ["O", "8f", 0.1831, 0.1727, 0.8232], ["S", "8f", 0.0642, 0.326, 0.4471], ["S", "8f", 0.1885, 0.0209, 0.5653], ["S", "8f", 0.2222, 0.1633, 0.316]], "relaxed_in": "r²SCAN+rVV10", "starting_structure": "a measured one from the Crystallography Open Database"}, "values": {"filled_shells": {"H 1s": {"electrons_per_atom": 0.4, "centre_eV": -7.64, "lower_mark_eV": -8.6, "upper_mark_eV": -4.0}, "P 3p": {"electrons_per_atom": 2.1, "centre_eV": -4.39, "lower_mark_eV": -7.2, "upper_mark_eV": -2.0}, "O 2p": {"electrons_per_atom": 5.0, "centre_eV": -4.95, "lower_mark_eV": -8.3, "upper_mark_eV": -2.5}, "S 3p": {"electrons_per_atom": 4.6, "centre_eV": -1.6, "lower_mark_eV": -4.9, "upper_mark_eV": -0.3}}, "shares_within_0.3_eV_of_the_valence_band_top_percent": {"S 3p": 92, "O 2p": 5, "H 1s": 1, "P 3p": 1, "the rest": 1}, "shares_within_0.3_eV_of_the_conduction_band_bottom_percent": {"S 3p": 38, "P 3p": 12, "H 1s": 3, "O 2p": 1, "the rest": 45}, "shares_of_the_highest_filled_state_percent": {"S 3p": 94, "O 2p": 4, "H 1s": 1, "the rest": 1}, "shares_of_the_lowest_empty_state_percent": {"S 3p": 37, "P 3p": 7, "H 1s": 4, "O 2p": 1, "the rest": 50}}, "ground_state": {"method": "r²SCAN+rVV10", "program": "our DFT code", "energy_above_hull_meV_per_atom": 12, "magnetic_order": "none"}, "notes_on_the_results": {"notes": ["The rest of the states lies in shells that aren't named, such as most elements' outer s, or in no orbital, as between the atoms. At the conduction-band bottom it is so large that the named shells are a poor description. Most metals' empty p shells aren't projected on, so their neighbours' counts and shares take in part of that weight."]}, "run_times": {"this_property": ["Our DFT code, r²SCAN+rVV10 single point with density of states, 2 runs (70 atoms, 4×4×4 k-mesh, 8×8×8 k-mesh for the density of states): 5.0 to 5.5 min each on 16 vCPUs.", "Of these, the runs added for the analysis of the shells (methods run: r²SCAN+rVV10) used 80 vCPU-minutes.", "Of these, the runs added for the analysis of the band edges (methods run: r²SCAN+rVV10) used 88 vCPU-minutes.", "A calculation may also rest on runs that weren't added for it."]}}